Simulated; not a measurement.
{"formula": "CaPtO3", "space_group": "Pnma", "property": "lattice thermal conductivity", "of": {"temperature_K": 300}, "method": {"name": "the phonons' Boltzmann equation with three-phonon, four-phonon and isotope scattering, and wave-like tunnelling between branches, on forces from r²SCAN", "program": "The DFT code, phono3py 4.13 and FourPhonon 1.3, with our own scripts for the force constants", "known_error": "In our test of r²SCAN near 300 K on 44 crystals that are bonded in three dimensions, it lay typically 13% above single crystals' measured values and 50% above polycrystals', and one in ten was off by a factor of 2."}, "notes": ["The crystal is taken as perfectly ordered, and any mixing of its elements on one kind of site, as in a solid solution, would usually lower the conductivity, and greatly if their masses differ widely.", "The conductivity is a mean over directions, for the perfect lattice as it is at 0 K, whether or not that survives to this temperature.", "The force constants were fitted to the forces in 70 randomly displaced supercells, with Born charges found by perturbation theory with r²SCAN.", "The strongest bonds set the cubic forces' share, which says little of a loosely held atom.", "The carriers' medians are weighted by the heat that each mode carries, and that of the free path needn't be the product of the other two. These medians follow whichever modes still carry the heat, so more scattering can raise them.", "Branches are counted from the lowest at each wavevector.", "The phonons' mesh has 315 wavevectors, and a listed mode's share of the heat is that of all its equivalent wavevectors together. The modes nearest Γ also stand for the longer waves that the mesh misses, so their shares, and those of the lowest frequencies, depend on the mesh. The four-phonon rates are sampled at random, so the lifetime and share of a mode that is scattered mostly that way can be far off.", "Tunnelling between branches is in the conductivity, and is left out of the shares of the heat and of the medians.", "An element's sites are numbered in the order in which the structure lists them.", "Wavevectors q are in the reciprocal axes of the conventional cell.", "The values leave out spin–orbit coupling."], "caution": "The crystal's structure or ground state is in some doubt; see the notes after the results.", "values": {"conductivity_W_per_m_K": 5.0, "conductivity_by_axis_W_per_m_K": {"a": 5.8, "b": 4.7, "c": 4.4}, "isotopically_pure_conductivity_W_per_m_K": 5.0, "conductivity_in_100_nm_grains_W_per_m_K": 3.7, "conductivity_by_axis_within_one_100_nm_grain_W_per_m_K": {"a": 4.2, "b": 3.6, "c": 3.2}, "frequency_below_which_heat_is_carried_in_100_nm_grains_cm-1": {"50%": 82, "90%": 345}, "percent_of_heat_by_the_lowest_three_branches_in_100_nm_grains": 60, "lattice_thermal_diffusivity_mm2_per_s": 1.8, "isochoric_heat_capacity_MJ_per_m3_K": 2.78, "heat_carriers": {"median_free_path_nm": 27, "median_speed_km_per_s": 3.1, "median_lifetime_ps": 6.7, "percent_of_heat_capacity_that_carries_half_the_heat": 0.76}, "frequency_below_which_heat_is_carried_cm-1": {"50%": 69, "90%": 212}, "percent_of_heat_by_frequency_cm-1": {"0 to 50": 24, "50 to 100": 46, "100 to 150": 15, "150 to 200": 5, "200 to 250": 2, "250 to 300": 1, "300 to 350": 0, "350 to 400": 1, "400 to 450": 0, "450 to 500": 1, "over 500": 5}, "percent_of_heat_by_branch": {"1": 24, "2": 20, "3": 25, "4": 5, "5": 6, "6": 1, "7 to 60": 19}, "modes_that_carry_the_most_heat": [{"branch": 3, "at": "q = (1/7, 0, 0)", "equivalent_wavevectors": 2, "frequency_cm-1": 52, "speed_km_per_s": 6.1, "lifetime_ps": 34, "percent_of_heat": 6.2}, {"branch": 3, "at": "q = (0, 0, 1/9)", "equivalent_wavevectors": 2, "frequency_cm-1": 37, "speed_km_per_s": 5.3, "lifetime_ps": 34, "percent_of_heat": 3.5}, {"branch": 1, "at": "q = (0, 1/5, 1/9)", "equivalent_wavevectors": 4, "frequency_cm-1": 37, "speed_km_per_s": 3.3, "lifetime_ps": 38, "percent_of_heat": 3.3}, {"branch": 3, "at": "q = (0, 1/5, 0)", "equivalent_wavevectors": 2, "frequency_cm-1": 54, "speed_km_per_s": 6.0, "lifetime_ps": 16, "percent_of_heat": 3.0}, {"branch": 3, "at": "q = (1/7, 1/5, 1/9)", "equivalent_wavevectors": 8, "frequency_cm-1": 81, "speed_km_per_s": 5.4, "lifetime_ps": 6.8, "percent_of_heat": 2.9}, {"branch": 3, "at": "q = (0, 1/5, 1/9)", "equivalent_wavevectors": 4, "frequency_cm-1": 61, "speed_km_per_s": 5.4, "lifetime_ps": 10, "percent_of_heat": 2.5}, {"branch": 3, "at": "q = (1/7, 0, 1/9)", "equivalent_wavevectors": 4, "frequency_cm-1": 71, "speed_km_per_s": 6.2, "lifetime_ps": 8.1, "percent_of_heat": 2.4}, {"branch": 3, "at": "q = (1/7, 1/5, 0)", "equivalent_wavevectors": 4, "frequency_cm-1": 71, "speed_km_per_s": 5.5, "lifetime_ps": 7.8, "percent_of_heat": 2.0}], "heat_capacity_weighted_anharmonic_linewidth_percent_of_frequency": 3.5, "that_linewidth_without_four_phonon_scattering_percent": 1.7, "cubic_forces_at_classical_thermal_displacements_percent_of_harmonic": 16, "four_phonon_percent_of_heat_carrying_phonons_scattering": 23, "tunnelling_percent_of_conductivity": 9}, "structure": {"cell": {"a": 5.652, "b": 7.673, "c": 5.333}, "sites": [["Ca", "4c", 0.0703, 0.25, 0.4775], ["Pt", "4a", 0, 0, 0], ["O", "4c", 0.4575, 0.25, 0.6153], ["O", "8d", 0.1957, 0.5566, 0.6876]], "relaxed_in": "r²SCAN", "starting_structure": "a calculated one from the Open Quantum Materials Database"}, "ground_state": {"method": "r²SCAN", "program": "dft", "energy_above_hull_meV_per_atom": 52, "magnetic_order": "none"}, "notes_on_the_results": {"notes": ["The conductivity would be 44% higher without four-phonon scattering, and unchanged in the relaxation-time approximation.", "Our own correction for the longest sound waves, which phono3py's mesh samples poorly, gives 15% of the conductivity.", "The grains' walls are taken to scatter every phonon. The conductivity in grains includes 0.47 W/(m K) of tunnelling, which was calculated again with the walls' scattering added to the modes' widths. The values by axis within one grain include tunnelling.", "Tunnelling isn't calculated again for the mean values without four-phonon scattering and with one isotope of each element, but is held at 0.46 W/(m K).", "By the fitted force constants, the lowest optical mode at Γ is 86 cm⁻¹, with 60% of its kinetic energy on Pt, 25% on O (25% on O2) and 15% on Ca; and the lowest mode of the waves that double the cell, at q = (0, 1/2, 0), is 57 cm⁻¹, moving the atoms mostly along c, with 69% of its kinetic energy on Pt, 18% on O (13% on O2) and 13% on Ca. A mode can be low because its atoms are heavy, so these shares needn't show which atom is held most loosely.", "A separate calculation of its harmonic spectrum, by frozen waves, found no imaginary mode at its own wavevectors.", "The remaining notes are on the crystal's structure and ground state.", "The crystal lies 52 meV per atom above another structure of this formula, a measured one (COD 9010961) in space group Cmcm.", "In our tests on compounds of Rh, Ir, Pd, Pt or Au with oxygen or a halogen, so narrow a gap in r²SCAN was typically 45 to 65% narrower than HSE06's, which may itself be too wide."]}, "run_times": {"this_property": ["Drawing of randomly displaced supercells: 3 s on 4 vCPUs (AMD EPYC).", "r²SCAN single point, 74 runs: from 10 s (60 atoms, 12 k-points) to 2.0 min (100 atoms, 18 k-points) on 16 vCPUs (Intel Xeon), summing to 38 min.", "r²SCAN DFPT permittivity and Born charges with their ground state (20 atoms, 96 k-points, further k-points of its own for the field's response): 2.3 min on 16 vCPUs (Intel Xeon).", "phono3py and FourPhonon, phonon Boltzmann transport with three-phonon scattering and randomly sampled four-phonon processes, after a fit of force constants to given forces (20 atoms, 315 three-phonon q-points): 3.4 min on 16 vCPUs (AMD EPYC).", "Together these used 12 vCPU-hours."]}}